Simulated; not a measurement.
{"formula": "In2Te2Se", "space_group": "Cc", "property": "point defect", "of": {"defect": "Se vacancy"}, "method": {"name": "HSE06 supercell at one k-point, with the atoms held where r²SCAN+rVV10 left them after a search in PBEsol, and corrected for its size", "program": "VASP 6.6.1, with our DFT code for the band gap and the permittivities, and pydefect 0.10.1 for the correction", "known_error": "Seven anion vacancies' levels were 0.5 eV from measured ones on average."}, "notes": ["Charges from +2 to −2 were calculated, in a supercell of 50 atoms whose images lie 12.2 Å apart. There, at one mean-value k-point, away from Γ, VASP relaxed 13 defect structures with PBEsol, and then, with r²SCAN+rVV10, the best at each charge that the defect held. A relaxation stops, often at its first step in the second functional, once it is predicted to gain under 4 meV more in the first or 8 meV in the second, and that gain is counted. One that runs out of steps may have up to 50 meV left. The size correction (after Kumagai and Oba) uses a static permittivity of 10.8 to 15.1 by axis.", "Only the nearest neighbours are listed, so longer bonds may be left out.", "The remaining notes are on the crystal's structure and ground state.", "The gap in r²SCAN+rVV10 is typically 20 to 30% too narrow, by our tests.", "With spin–orbit coupling a gap in r²SCAN+rVV10 is usually too narrow, so it needn't be nearer the real one than the gap without."], "caution": "Some of these results are doubtful; see the notes after them.", "values": {"host_band_gap_eV": 1.69, "stable_charges": null, "transition_levels": [{"charges": "+2/0", "above_valence_band_eV": null, "below_conduction_band_eV": null}, {"charges": "0/-2", "above_valence_band_eV": null, "below_conduction_band_eV": null}]}, "structure": {"cell": {"a": 7.445, "b": 12.829, "c": 7.536, "beta": 109.44}, "sites": [["In", "4a", 0, 0.0895, 0], ["In", "4a", 0.046, 0.2575, 0.5094], ["Te", "4a", 0.1494, 0.2773, 0.9034], ["Te", "4a", 0.1939, 0.076, 0.3937], ["Se", "4a", 0.1397, 0.4185, 0.3629]], "relaxed_in": "r²SCAN+rVV10", "starting_structure": "a calculated one, made by putting other elements into a structure from the Materials Project or the Crystallography Open Database and relaxing it with the learned potential PET-OMat"}, "ground_state": {"method": "r²SCAN+rVV10", "program": "our DFT code", "energy_above_hull_meV_per_atom": 11, "magnetic_order": "none"}, "notes_on_the_results": {"notes": ["VASP then ran HSE06 on four of the defect's structures and on the perfect cell, with the atoms held. Those are the states that were stable in r²SCAN or might become so, and the hybrid hasn't tested any other charge. The valence-band top is the perfect cell's highest level, moved by r²SCAN's step from its k-point to the true top, and the gap of 1.7 eV is HSE06's by our DFT code. These values leave out spin–orbit coupling, which narrows the ground state's gap by 0.17 eV.", "As the Fermi level rises through the gap, the defect's charge seems to go from +2 to 0, then −2. (+2/0) isn't settled: at a charge of +1, not every starting structure settled in the search for a distortion that traps its electron. Whatever that state's energy, the charges +2 and 0 cross 0.12 eV above the valence-band top and 1.56 eV below the conduction-band bottom. The charge of 0 may not be stable at all, since the state at a charge of +1 may lie lower. (0/−2) isn't settled, and came out 1.61 eV above the valence-band top and 0.08 eV below the conduction-band bottom. It takes more than one electron at once, but there the charge −1 lies 0.02 eV higher, so near that a negative U isn't shown.", "Counting from the valence-band top, the study from r²SCAN+rVV10's energies, in the same gap, has (0/−1) at 1.48 eV; (−1/−2) at 1.55 eV.", "At a charge of +2, one In atom nearby moves 1.0 Å away from the site, and then has 3 Te at 2.72 to 2.76 Å, while one other In atom moves 0.8 Å away from the site. At a charge of 0, its 2 nearest In (at first 2.54 Å away) move about 0.4 Å inwards. At a charge of −2, its 2 nearest In (at first 2.54 Å away) move about 0.65 Å inwards.", "That near the conduction-band bottom, and at so high a charge, (0/−2) may not lie in the gap at all, given the error of the correction for the cell's size. Not every starting structure settled in the search for a distortion that traps an electron at a charge of +2, so a lower state at a charge of +1 may have been missed."]}, "run_times": {"this_property": ["Our DFT code, r²SCAN single point, 2 runs (10 atoms): 18 s (3×3×3 k-mesh) and 29 s (5×5×5 k-mesh) on 4 vCPUs.", "Our DFT code, r²SCAN single point with band energies, 3 runs (10 atoms): from 8 s (3×3×3 k-mesh, bands at 5 k-points) to 52 s (3×3×3 k-mesh, bands at 76 k-points) on 4 vCPUs, summing to 79 s.", "Our DFT code, HSE06 single point with band energies (10 atoms, 60 k-points, bands at 3 k-points): 2.7 min on 32 vCPUs (Intel Xeon).", "Our DFT code, r²SCAN DFPT Γ-point phonons, permittivity and Born charges with their ground state (10 atoms, 84 k-points, 135-point k-mesh for the density and further k-points of its own for the field's response): 7.0 min on 4 vCPUs (AMD EPYC).", "pydefect, finite-size charge corrections, 19 runs: 2 to 7 s each on 4 vCPUs, summing to 53 s.", "Its runs, timed or not, include those on the perfect crystal, and the semilocal search for the defect's structures."]}}